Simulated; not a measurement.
{"formula": "Sr3WO6", "space_group": "P2_1/c", "property": "infrared spectrum", "method": {"name": "r²SCAN, from the harmonic vibrations at Γ and the Born charges", "program": "dft", "known_error": "In our tests of r²SCAN on 200 measured infrared and Raman lines of 41 crystals, half of the frequencies were within 1.6% and nine in ten within 7%, soft ones worst, but no intensity was compared with a measurement."}, "notes": ["By symmetry, the optical modes are 12Ag + 12Bg, seen in Raman spectra alone; and 17Au + 16Bu, seen in infrared spectra alone.", "Only a few kinds of bond are examined in naming a mode's motion, so it may also stretch others.", "The lines are at their harmonic, transverse frequencies. Stability away from Γ wasn't calculated. Intensities are areas, averaged over directions and for a mole of the formula as it's written. A relative one has the largest as 100, and is null where symmetry forbids the line. Brackets give the direction of the field that is absorbed. Only the main shares of the kinetic energy are given.", "The values leave out spin–orbit coupling.", "The remaining notes are on the crystal's structure and ground state.", "In a wide-gap oxide of Ti, V, Nb, Ta, Mo or W, the gap in r²SCAN is typically 0 to 15% below the measured edge of absorption, by our tests."], "caution": "Some of these results are doubtful; see the notes after them.", "values": {"infrared_active_lines": 33, "strongest_line_cm-1": 308, "its_intensity_km_per_mol": 1282, "total_intensity_km_per_mol": 9988, "highest_polar_longitudinal_frequency_cm-1": 705, "lines": [{"frequency_cm-1": 70, "symmetry": "Au (∥ b)", "relative_intensity": 0, "raman_active": false, "kinetic_energy": "W 45%, Sr 35%, O 20%", "motion": "shifts WO₆ groups"}, {"frequency_cm-1": 84, "symmetry": "Bu (⊥ b)", "relative_intensity": 12, "raman_active": false, "kinetic_energy": "W 39%, Sr 31%, O 31%", "motion": "shifts WO₆ groups"}, {"frequency_cm-1": 89, "symmetry": "Au (∥ b)", "relative_intensity": 1, "raman_active": false, "kinetic_energy": "Sr 87%"}, {"frequency_cm-1": 94, "symmetry": "Bu (⊥ b)", "relative_intensity": 1, "raman_active": false, "kinetic_energy": "Sr 77%, W 17%"}, {"frequency_cm-1": 94, "symmetry": "Ag", "relative_intensity": null, "raman_active": true, "kinetic_energy": "Sr 81%, O 19%"}, {"frequency_cm-1": 99, "symmetry": "Au (∥ b)", "relative_intensity": 0, "raman_active": false, "kinetic_energy": "Sr 45%, W 43%"}, {"frequency_cm-1": 105, "symmetry": "Bg", "relative_intensity": null, "raman_active": true, "kinetic_energy": "Sr 72%, O 28%"}, {"frequency_cm-1": 112, "symmetry": "Ag", "relative_intensity": null, "raman_active": true, "kinetic_energy": "Sr 52%, O 48%"}, {"frequency_cm-1": 116, "symmetry": "Bu (⊥ b)", "relative_intensity": 13, "raman_active": false, "kinetic_energy": "Sr 68%, W 20%"}, {"frequency_cm-1": 118, "symmetry": "Au (∥ b)", "relative_intensity": 0, "raman_active": false, "kinetic_energy": "Sr 79%, W 16%"}, {"frequency_cm-1": 126, "symmetry": "Ag", "relative_intensity": null, "raman_active": true, "kinetic_energy": "Sr 97%"}, {"frequency_cm-1": 135, "symmetry": "Bg", "relative_intensity": null, "raman_active": true, "kinetic_energy": "Sr 86%"}, {"frequency_cm-1": 143, "symmetry": "Bu (⊥ b)", "relative_intensity": 16, "raman_active": false, "kinetic_energy": "Sr 66%, O 19%, W 15%"}, {"frequency_cm-1": 148, "symmetry": "Au (∥ b)", "relative_intensity": 21, "raman_active": false, "kinetic_energy": "Sr 55%, O 27%, W 18%"}, {"frequency_cm-1": 151, "symmetry": "Bg", "relative_intensity": null, "raman_active": true, "kinetic_energy": "Sr 89%"}, {"frequency_cm-1": 153, "symmetry": "Au (∥ b)", "relative_intensity": 1, "raman_active": false, "kinetic_energy": "Sr 78%, W 20%"}, {"frequency_cm-1": 166, "symmetry": "Bg", "relative_intensity": null, "raman_active": true, "kinetic_energy": "O 76%, Sr 24%", "motion": "turns WO₆ groups"}, {"frequency_cm-1": 166, "symmetry": "Bu (⊥ b)", "relative_intensity": 25, "raman_active": false, "kinetic_energy": "Sr 70%, O 17%"}, {"frequency_cm-1": 173, "symmetry": "Bu (⊥ b)", "relative_intensity": 18, "raman_active": false, "kinetic_energy": "Sr 81%"}, {"frequency_cm-1": 176, "symmetry": "Au (∥ b)", "relative_intensity": 5, "raman_active": false, "kinetic_energy": "O 52%, Sr 41%"}, {"frequency_cm-1": 186, "symmetry": "Ag", "relative_intensity": null, "raman_active": true, "kinetic_energy": "O 52%, Sr 48%"}, {"frequency_cm-1": 193, "symmetry": "Au (∥ b)", "relative_intensity": 8, "raman_active": false, "kinetic_energy": "Sr 69%, W 18%"}, {"frequency_cm-1": 199, "symmetry": "Bu (⊥ b)", "relative_intensity": 7, "raman_active": false, "kinetic_energy": "Sr 66%, O 21%"}, {"frequency_cm-1": 204, "symmetry": "Bg", "relative_intensity": null, "raman_active": true, "kinetic_energy": "O 88%", "motion": "turns WO₆ groups"}, {"frequency_cm-1": 204, "symmetry": "Ag", "relative_intensity": null, "raman_active": true, "kinetic_energy": "O 83%, Sr 17%", "motion": "turns WO₆ groups"}, {"frequency_cm-1": 222, "symmetry": "Au (∥ b)", "relative_intensity": 0, "raman_active": false, "kinetic_energy": "O 55%, Sr 32%"}, {"frequency_cm-1": 243, "symmetry": "Bu (⊥ b)", "relative_intensity": 5, "raman_active": false, "kinetic_energy": "O 75%, W 17%", "motion": "bends WO₆ groups"}, {"frequency_cm-1": 245, "symmetry": "Bg", "relative_intensity": null, "raman_active": true, "kinetic_energy": "O 85%", "motion": "turns WO₆ groups"}, {"frequency_cm-1": 253, "symmetry": "Au (∥ b)", "relative_intensity": 0, "raman_active": false, "kinetic_energy": "O 89%", "motion": "bends WO₆ groups"}, {"frequency_cm-1": 261, "symmetry": "Ag", "relative_intensity": null, "raman_active": true, "kinetic_energy": "O 95%", "motion": "turns WO₆ groups"}, {"frequency_cm-1": 265, "symmetry": "Bu (⊥ b)", "relative_intensity": 7, "raman_active": false, "kinetic_energy": "O 76%", "motion": "bends WO₆ groups"}, {"frequency_cm-1": 284, "symmetry": "Au (∥ b)", "relative_intensity": 6, "raman_active": false, "kinetic_energy": "O 80%", "motion": "bends WO₆ groups"}, {"frequency_cm-1": 299, "symmetry": "Bu (⊥ b)", "relative_intensity": 17, "raman_active": false, "kinetic_energy": "O 66%, W 20%", "motion": "bends WO₆ groups"}, {"frequency_cm-1": 308, "symmetry": "Au (∥ b)", "relative_intensity": 100, "raman_active": false, "kinetic_energy": "O 71%, W 24%", "motion": "bends WO₆ groups"}, {"frequency_cm-1": 322, "symmetry": "Bu (⊥ b)", "relative_intensity": 95, "raman_active": false, "kinetic_energy": "O 77%, W 18%", "motion": "bends WO₆ groups"}, {"frequency_cm-1": 330, "symmetry": "Bu (⊥ b)", "relative_intensity": 93, "raman_active": false, "kinetic_energy": "O 79%, W 17%", "motion": "bends WO₆ groups"}, {"frequency_cm-1": 367, "symmetry": "Au (∥ b)", "relative_intensity": 13, "raman_active": false, "kinetic_energy": "O 76%, W 18%", "motion": "bends WO₆ groups"}, {"frequency_cm-1": 381, "symmetry": "Bu (⊥ b)", "relative_intensity": 8, "raman_active": false, "kinetic_energy": "O 85%", "motion": "bends WO₆ groups"}, {"frequency_cm-1": 403, "symmetry": "Ag", "relative_intensity": null, "raman_active": true, "kinetic_energy": "O 99%", "motion": "bends WO₆ groups"}, {"frequency_cm-1": 419, "symmetry": "Bg", "relative_intensity": null, "raman_active": true, "kinetic_energy": "O 99%", "motion": "bends WO₆ groups"}, {"frequency_cm-1": 421, "symmetry": "Au (∥ b)", "relative_intensity": 0, "raman_active": false, "kinetic_energy": "O 89%", "motion": "bends WO₆ groups"}, {"frequency_cm-1": 435, "symmetry": "Ag", "relative_intensity": null, "raman_active": true, "kinetic_energy": "O 100%", "motion": "bends WO₆ groups"}, {"frequency_cm-1": 441, "symmetry": "Bg", "relative_intensity": null, "raman_active": true, "kinetic_energy": "O 100%", "motion": "bends WO₆ groups"}, {"frequency_cm-1": 444, "symmetry": "Ag", "relative_intensity": null, "raman_active": true, "kinetic_energy": "O 100%", "motion": "bends WO₆ groups"}, {"frequency_cm-1": 463, "symmetry": "Bg", "relative_intensity": null, "raman_active": true, "kinetic_energy": "O 100%", "motion": "bends WO₆ groups"}, {"frequency_cm-1": 520, "symmetry": "Bu (⊥ b)", "relative_intensity": 41, "raman_active": false, "kinetic_energy": "O 97%", "motion": "stretches W–O antisymmetrically"}, {"frequency_cm-1": 524, "symmetry": "Au (∥ b)", "relative_intensity": 96, "raman_active": false, "kinetic_energy": "O 97%", "motion": "stretches W–O antisymmetrically"}, {"frequency_cm-1": 536, "symmetry": "Bu (⊥ b)", "relative_intensity": 92, "raman_active": false, "kinetic_energy": "O 97%", "motion": "stretches W–O antisymmetrically"}, {"frequency_cm-1": 553, "symmetry": "Au (∥ b)", "relative_intensity": 11, "raman_active": false, "kinetic_energy": "O 95%", "motion": "stretches W–O antisymmetrically"}, {"frequency_cm-1": 560, "symmetry": "Bu (⊥ b)", "relative_intensity": 67, "raman_active": false, "kinetic_energy": "O 96%", "motion": "stretches W–O antisymmetrically"}, {"frequency_cm-1": 561, "symmetry": "Ag", "relative_intensity": null, "raman_active": true, "kinetic_energy": "O 100%", "motion": "stretches W–O antisymmetrically"}, {"frequency_cm-1": 583, "symmetry": "Bg", "relative_intensity": null, "raman_active": true, "kinetic_energy": "O 100%", "motion": "stretches W–O antisymmetrically"}, {"frequency_cm-1": 585, "symmetry": "Au (∥ b)", "relative_intensity": 0, "raman_active": false, "kinetic_energy": "O 92%", "motion": "stretches W–O antisymmetrically"}, {"frequency_cm-1": 586, "symmetry": "Ag", "relative_intensity": null, "raman_active": true, "kinetic_energy": "O 100%", "motion": "stretches W–O antisymmetrically"}, {"frequency_cm-1": 659, "symmetry": "Bg", "relative_intensity": null, "raman_active": true, "kinetic_energy": "O 99%", "motion": "stretches W–O antisymmetrically"}, {"frequency_cm-1": 798, "symmetry": "Bg", "relative_intensity": null, "raman_active": true, "kinetic_energy": "O 100%", "motion": "stretches W–O symmetrically"}, {"frequency_cm-1": 799, "symmetry": "Ag", "relative_intensity": null, "raman_active": true, "kinetic_energy": "O 100%", "motion": "stretches W–O symmetrically"}]}, "structure": {"cell": {"a": 5.821, "b": 6.07, "c": 10.18, "beta": 124.89}, "sites": [["Sr", "2a", 0, 0, 0], ["Sr", "4e", 0.2314, 0.0519, 0.7454], ["W", "2d", 0.5, 0, 0.5], ["O", "4e", 0.1858, 0.1731, 0.4552], ["O", "4e", 0.2697, 0.7371, 0.4355], ["O", "4e", 0.385, 0.0467, 0.2828]], "relaxed_in": "r²SCAN", "starting_structure": "a calculated one from the Materials Project"}, "ground_state": {"method": "r²SCAN", "program": "dft", "energy_above_hull_meV_per_atom": 6, "magnetic_order": "none"}, "notes_on_the_results": {"notes": ["The second strongest line, at 524 cm⁻¹, is 96% as strong as the strongest, so a small error could make them change places.", "The Born charges, as means over directions and each element's atoms, are 2.64 for Sr, 7.18 for W and −2.52 for O. A line's dipole needn't follow from the mean Born charges, since their principal values run from −4.27 to −1.56 for O.", "The remaining notes are on the crystal's structure and ground state.", "The crystal lies 6 meV per atom above another structure of this formula, one from the Materials Project in space group P1."]}, "run_times": {"this_property": ["r²SCAN DFPT Γ-point phonons, permittivity and Born charges with their ground state (20 atoms, 36 k-points, further k-points of its own for the field's response): 51 s on 16 vCPUs (AMD EPYC)."]}}